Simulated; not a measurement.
{"series": "dissociative adsorption, as the crystal changes (reaction: Ga(C₂H₅)₃(g) → Ga(C₂H₅)₂* + C₂H₅*; face: (000-1)-2×2 with metal adatoms; cover of the other sites: none; site: an adatom and the nearest rest atom)", "what_changes": "the crystal", "about": "These values are gathered from the members' own records, and the series may have further members that aren't given here. A pair of members is compared in the methods that have both. The methods disagree on it if two put it in opposite orders, each by more than any stated margin, and it's otherwise too close to tell if one is within that margin. Signs are counted likewise. A percentage is null where the mean size is within the margin. Agreement between methods doesn't show that they're right.", "quantities": [{"quantity": "the barrier from the lowest earlier minimum on the surface to the saddle, in eV", "methods_and_checks": ["Plane-wave PAW DFT on slabs in the DFT code, with no zero-point terms. A learned potential proposed the structures, r²SCAN+rVV10 converged them, and any other method is a single point on those. This sort of step missed our check against measurements. Against 3 measured activation energies of hydrides' and HCl's sticking on Si(001) and Ge(001), with zero-point terms added and the lowest of our mechanisms for each, r²SCAN+rVV10 was off by 0.33 eV on average (98% of their mean size), and too low in each. On the same structures the error was 0.26 eV (77%) in HSE06-D3(BJ), 0.21 eV (62%) in rev-vdW-DF2, 0.19 eV (57%) in RPBE. An apparent activation energy of sticking is only a rough measure of the saddle's energy from the gas. RPBE has no dispersion term, so can put a state that dispersion binds, as it does a large adsorbed molecule, far too high. The methods' agreement is therefore also counted without it."], "members": [{"member": "AlN, at an adatom and the nearest rest atom (bare Al and bare N)", "r²SCAN+rVV10": 0.06, "HSE06-D3(BJ)": 0.05, "rev-vdW-DF2": 0.06, "RPBE": 0.06, "ωB97M-V": 0.08}, {"member": "InN, at an adatom and the nearest rest atom (bare In and bare N)", "note": "Its own record lists a doubt.", "r²SCAN+rVV10": 0.04, "HSE06-D3(BJ)": 0.03, "rev-vdW-DF2": 0.03, "RPBE": 0.05}], "agreement": {"margin": 0.03, "all methods but RPBE": {"on_each_member's_sign": {"agree": 1, "disagree": 0, "too_close_to_tell": 1}, "on_each_pair's_order": {"agree": 0, "disagree": 0, "too_close_to_tell": 1}}, "all methods": {"on_each_member's_sign": {"agree": 1, "disagree": 0, "too_close_to_tell": 1}, "on_each_pair's_order": {"agree": 0, "disagree": 0, "too_close_to_tell": 1}}, "HSE06-D3(BJ) against r²SCAN+rVV10": {"on_each_member's_sign": {"agree": 1, "disagree": 0, "too_close_to_tell": 1}, "on_each_pair's_order": {"agree": 0, "disagree": 0, "too_close_to_tell": 1}, "mean_difference": -0.01, "mean_absolute_difference_as_percent_of_the_mean_size": 20.0, "mean_absolute_difference_in_changes_between_members_as_percent_of_their_mean_size": null}, "rev-vdW-DF2 against r²SCAN+rVV10": {"on_each_member's_sign": {"agree": 1, "disagree": 0, "too_close_to_tell": 1}, "on_each_pair's_order": {"agree": 0, "disagree": 0, "too_close_to_tell": 1}, "mean_difference": -0.005, "mean_absolute_difference_as_percent_of_the_mean_size": 10.0, "mean_absolute_difference_in_changes_between_members_as_percent_of_their_mean_size": null}, "RPBE against r²SCAN+rVV10": {"on_each_member's_sign": {"agree": 2, "disagree": 0}, "on_each_pair's_order": {"agree": 0, "disagree": 0, "too_close_to_tell": 1}, "mean_difference": 0.005, "mean_absolute_difference_as_percent_of_the_mean_size": 10.0, "mean_absolute_difference_in_changes_between_members_as_percent_of_their_mean_size": null}}}, {"quantity": "the largest rise on the whole way from the reactants to the products, any desorption included, in eV", "methods_and_checks": ["Plane-wave PAW DFT on slabs in the DFT code, with no zero-point terms. A learned potential proposed the structures, r²SCAN+rVV10 converged them, and any other method is a single point on those. This sort of step missed our check against measurements. Against 3 measured activation energies of hydrides' and HCl's sticking on Si(001) and Ge(001), with zero-point terms added and the lowest of our mechanisms for each, r²SCAN+rVV10 was off by 0.33 eV on average (98% of their mean size), and too low in each. On the same structures the error was 0.26 eV (77%) in HSE06-D3(BJ), 0.21 eV (62%) in rev-vdW-DF2, 0.19 eV (57%) in RPBE. An apparent activation energy of sticking is only a rough measure of the saddle's energy from the gas. RPBE has no dispersion term, so can put a state that dispersion binds, as it does a large adsorbed molecule, far too high. The methods' agreement is therefore also counted without it."], "members": [{"member": "AlN, at an adatom and the nearest rest atom (bare Al and bare N)", "r²SCAN+rVV10": 0.06, "HSE06-D3(BJ)": 0.05, "rev-vdW-DF2": 0.06, "RPBE": 0.06, "ωB97M-V": 0.08}, {"member": "InN, at an adatom and the nearest rest atom (bare In and bare N)", "note": "Its own record lists a doubt.", "r²SCAN+rVV10": 0.04, "HSE06-D3(BJ)": 0.03, "rev-vdW-DF2": 0.03, "RPBE": 0.05}], "agreement": {"margin": 0.03, "all methods but RPBE": {"on_each_member's_sign": {"agree": 1, "disagree": 0, "too_close_to_tell": 1}, "on_each_pair's_order": {"agree": 0, "disagree": 0, "too_close_to_tell": 1}}, "all methods": {"on_each_member's_sign": {"agree": 1, "disagree": 0, "too_close_to_tell": 1}, "on_each_pair's_order": {"agree": 0, "disagree": 0, "too_close_to_tell": 1}}, "HSE06-D3(BJ) against r²SCAN+rVV10": {"on_each_member's_sign": {"agree": 1, "disagree": 0, "too_close_to_tell": 1}, "on_each_pair's_order": {"agree": 0, "disagree": 0, "too_close_to_tell": 1}, "mean_difference": -0.01, "mean_absolute_difference_as_percent_of_the_mean_size": 20.0, "mean_absolute_difference_in_changes_between_members_as_percent_of_their_mean_size": null}, "rev-vdW-DF2 against r²SCAN+rVV10": {"on_each_member's_sign": {"agree": 1, "disagree": 0, "too_close_to_tell": 1}, "on_each_pair's_order": {"agree": 0, "disagree": 0, "too_close_to_tell": 1}, "mean_difference": -0.005, "mean_absolute_difference_as_percent_of_the_mean_size": 10.0, "mean_absolute_difference_in_changes_between_members_as_percent_of_their_mean_size": null}, "RPBE against r²SCAN+rVV10": {"on_each_member's_sign": {"agree": 2, "disagree": 0}, "on_each_pair's_order": {"agree": 0, "disagree": 0, "too_close_to_tell": 1}, "mean_difference": 0.005, "mean_absolute_difference_as_percent_of_the_mean_size": 10.0, "mean_absolute_difference_in_changes_between_members_as_percent_of_their_mean_size": null}}}, {"quantity": "the saddle's energy from the gas, in eV", "methods_and_checks": ["Plane-wave PAW DFT on slabs in the DFT code, with no zero-point terms. A learned potential proposed the structures, r²SCAN+rVV10 converged them, and any other method is a single point on those. This sort of step missed our check against measurements. Against 3 measured activation energies of hydrides' and HCl's sticking on Si(001) and Ge(001), with zero-point terms added and the lowest of our mechanisms for each, r²SCAN+rVV10 was off by 0.33 eV on average (98% of their mean size), and too low in each. On the same structures the error was 0.26 eV (77%) in HSE06-D3(BJ), 0.21 eV (62%) in rev-vdW-DF2, 0.19 eV (57%) in RPBE. An apparent activation energy of sticking is only a rough measure of the saddle's energy from the gas. RPBE has no dispersion term, so can put a state that dispersion binds, as it does a large adsorbed molecule, far too high. The methods' agreement is therefore also counted without it."], "members": [{"member": "AlN, at an adatom and the nearest rest atom (bare Al and bare N)", "r²SCAN+rVV10": -2.96, "HSE06-D3(BJ)": -3.33, "rev-vdW-DF2": -2.47, "RPBE": -1.13, "ωB97M-V": -3.05}, {"member": "InN, at an adatom and the nearest rest atom (bare In and bare N)", "note": "Its own record lists a doubt.", "r²SCAN+rVV10": -2.51, "HSE06-D3(BJ)": -2.77, "rev-vdW-DF2": -1.97, "RPBE": -0.52}], "agreement": {"margin": 0.03, "all methods but RPBE": {"on_each_member's_sign": {"agree": 2, "disagree": 0}, "on_each_pair's_order": {"agree": 1, "disagree": 0}}, "all methods": {"on_each_member's_sign": {"agree": 2, "disagree": 0}, "on_each_pair's_order": {"agree": 1, "disagree": 0}}, "HSE06-D3(BJ) against r²SCAN+rVV10": {"on_each_member's_sign": {"agree": 2, "disagree": 0}, "on_each_pair's_order": {"agree": 1, "disagree": 0}, "mean_difference": -0.315, "mean_absolute_difference_as_percent_of_the_mean_size": 11.5, "mean_absolute_difference_in_changes_between_members_as_percent_of_their_mean_size": 24.4}, "rev-vdW-DF2 against r²SCAN+rVV10": {"on_each_member's_sign": {"agree": 2, "disagree": 0}, "on_each_pair's_order": {"agree": 1, "disagree": 0}, "mean_difference": 0.515, "mean_absolute_difference_as_percent_of_the_mean_size": 18.8, "mean_absolute_difference_in_changes_between_members_as_percent_of_their_mean_size": 11.1}, "RPBE against r²SCAN+rVV10": {"on_each_member's_sign": {"agree": 2, "disagree": 0}, "on_each_pair's_order": {"agree": 1, "disagree": 0}, "mean_difference": 1.91, "mean_absolute_difference_as_percent_of_the_mean_size": 69.8, "mean_absolute_difference_in_changes_between_members_as_percent_of_their_mean_size": 35.6}}}, {"quantity": "the adsorption energy, in eV", "methods_and_checks": ["Plane-wave PAW DFT on slabs in the DFT code, with no zero-point terms. A learned potential proposed the structures, r²SCAN+rVV10 converged them, and any other method is a single point on those. This sort of step missed our check against measurements. Against 3 measured activation energies of hydrides' and HCl's sticking on Si(001) and Ge(001), with zero-point terms added and the lowest of our mechanisms for each, r²SCAN+rVV10 was off by 0.33 eV on average (98% of their mean size), and too low in each. On the same structures the error was 0.26 eV (77%) in HSE06-D3(BJ), 0.21 eV (62%) in rev-vdW-DF2, 0.19 eV (57%) in RPBE. An apparent activation energy of sticking is only a rough measure of the saddle's energy from the gas. RPBE has no dispersion term, so can put a state that dispersion binds, as it does a large adsorbed molecule, far too high. The methods' agreement is therefore also counted without it."], "members": [{"member": "AlN, at an adatom and the nearest rest atom (bare Al and bare N)", "r²SCAN+rVV10": -3.02, "HSE06-D3(BJ)": -3.39, "rev-vdW-DF2": -2.52, "RPBE": -1.18, "ωB97M-V": -3.13}, {"member": "InN, at an adatom and the nearest rest atom (bare In and bare N)", "note": "Its own record lists a doubt.", "r²SCAN+rVV10": -2.55, "HSE06-D3(BJ)": -2.8, "rev-vdW-DF2": -2.0, "RPBE": -0.57}], "agreement": {"margin": 0.03, "all methods but RPBE": {"on_each_member's_sign": {"agree": 2, "disagree": 0}, "on_each_pair's_order": {"agree": 1, "disagree": 0}}, "all methods": {"on_each_member's_sign": {"agree": 2, "disagree": 0}, "on_each_pair's_order": {"agree": 1, "disagree": 0}}, "HSE06-D3(BJ) against r²SCAN+rVV10": {"on_each_member's_sign": {"agree": 2, "disagree": 0}, "on_each_pair's_order": {"agree": 1, "disagree": 0}, "mean_difference": -0.31, "mean_absolute_difference_as_percent_of_the_mean_size": 11.1, "mean_absolute_difference_in_changes_between_members_as_percent_of_their_mean_size": 25.5}, "rev-vdW-DF2 against r²SCAN+rVV10": {"on_each_member's_sign": {"agree": 2, "disagree": 0}, "on_each_pair's_order": {"agree": 1, "disagree": 0}, "mean_difference": 0.525, "mean_absolute_difference_as_percent_of_the_mean_size": 18.9, "mean_absolute_difference_in_changes_between_members_as_percent_of_their_mean_size": 10.6}, "RPBE against r²SCAN+rVV10": {"on_each_member's_sign": {"agree": 2, "disagree": 0}, "on_each_pair's_order": {"agree": 1, "disagree": 0}, "mean_difference": 1.91, "mean_absolute_difference_as_percent_of_the_mean_size": 68.6, "mean_absolute_difference_in_changes_between_members_as_percent_of_their_mean_size": 29.8}}}, {"quantity": "the reaction energy, in eV", "methods_and_checks": ["Plane-wave PAW DFT on slabs in the DFT code, with no zero-point terms. A learned potential proposed the structures, r²SCAN+rVV10 converged them, and any other method is a single point on those. This sort of step missed our check against measurements. Against 3 measured activation energies of hydrides' and HCl's sticking on Si(001) and Ge(001), with zero-point terms added and the lowest of our mechanisms for each, r²SCAN+rVV10 was off by 0.33 eV on average (98% of their mean size), and too low in each. On the same structures the error was 0.26 eV (77%) in HSE06-D3(BJ), 0.21 eV (62%) in rev-vdW-DF2, 0.19 eV (57%) in RPBE. An apparent activation energy of sticking is only a rough measure of the saddle's energy from the gas. RPBE has no dispersion term, so can put a state that dispersion binds, as it does a large adsorbed molecule, far too high. The methods' agreement is therefore also counted without it."], "members": [{"member": "AlN, at an adatom and the nearest rest atom (bare Al and bare N)", "r²SCAN+rVV10": -3.93, "HSE06-D3(BJ)": -4.36, "rev-vdW-DF2": -3.5, "RPBE": -2.34, "ωB97M-V": -4.18}, {"member": "InN, at an adatom and the nearest rest atom (bare In and bare N)", "note": "Its own record lists a doubt.", "r²SCAN+rVV10": -3.46, "HSE06-D3(BJ)": -3.85, "rev-vdW-DF2": -2.99, "RPBE": -1.84}], "agreement": {"margin": 0.03, "all methods but RPBE": {"on_each_member's_sign": {"agree": 2, "disagree": 0}, "on_each_pair's_order": {"agree": 1, "disagree": 0}}, "all methods": {"on_each_member's_sign": {"agree": 2, "disagree": 0}, "on_each_pair's_order": {"agree": 1, "disagree": 0}}, "HSE06-D3(BJ) against r²SCAN+rVV10": {"on_each_member's_sign": {"agree": 2, "disagree": 0}, "on_each_pair's_order": {"agree": 1, "disagree": 0}, "mean_difference": -0.41, "mean_absolute_difference_as_percent_of_the_mean_size": 11.1, "mean_absolute_difference_in_changes_between_members_as_percent_of_their_mean_size": 8.5}, "rev-vdW-DF2 against r²SCAN+rVV10": {"on_each_member's_sign": {"agree": 2, "disagree": 0}, "on_each_pair's_order": {"agree": 1, "disagree": 0}, "mean_difference": 0.45, "mean_absolute_difference_as_percent_of_the_mean_size": 12.2, "mean_absolute_difference_in_changes_between_members_as_percent_of_their_mean_size": 8.5}, "RPBE against r²SCAN+rVV10": {"on_each_member's_sign": {"agree": 2, "disagree": 0}, "on_each_pair's_order": {"agree": 1, "disagree": 0}, "mean_difference": 1.6, "mean_absolute_difference_as_percent_of_the_mean_size": 43.4, "mean_absolute_difference_in_changes_between_members_as_percent_of_their_mean_size": 6.4}}}]}